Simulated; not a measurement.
{"formula": "Ca3B2N4", "space_group": "Pnnm", "property": "point defect", "of": {"defect": "Li on Ca's site", "site": ["Ca", "4g", 0.2471, 0.2416, 0]}, "method": {"name": "r²SCAN supercell at one k-point, searched from several starting structures in PBEsol, corrected for its size, and set against HSE06's band edges", "program": "VASP 6.6.1, with our DFT code for the band edges and the permittivity, and pydefect 0.10.1 for the correction", "known_error": "Twenty-four acceptors' levels were 0.26 eV from measured ones on average, and mostly too deep, and localised holes were up to 0.8 eV too deep; formation energies were 0.5 eV off for Schottky and Frenkel pairs, nearly all in halides, and a like calculation of neutral oxygen vacancies was 0.8 eV off."}, "notes": ["The remaining notes are on the crystal's structure and ground state.", "The gap in r²SCAN is typically 20 to 30% too narrow, by our tests."], "caution": "Some of these results are doubtful; see the notes after them.", "structure": {"cell": {"a": 7.354, "b": 10.429, "c": 10.191}, "sites": [["Ca", "2a", 0, 0, 0], ["Ca", "2b", 0, 0, 0.5], ["Ca", "2c", 0, 0.5, 0], ["Ca", "4g", 0.2471, 0.2416, 0], ["Ca", "8h", 0.0096, 0.7394, 0.2536], ["B", "4g", 0.259, 0.7399, 0], ["B", "8h", 0.238, 0.0043, 0.2553], ["N", "4g", 0.0773, 0.7457, 0], ["N", "4g", 0.4392, 0.728, 0], ["N", "8h", 0.2067, 0.1031, 0.1762], ["N", "8h", 0.2337, 0.4082, 0.1602]], "relaxed_in": "r²SCAN", "starting_structure": "a calculated one from the Alexandria database"}, "values": {"host_band_gap_eV": 3.57, "stable_charges": [0, -1], "further_charges_may_be_stable": true, "transition_levels": [{"charges": "0/-1", "above_valence_band_eV": 0.49, "below_conduction_band_eV": 3.08, "kind": "hole localised at the defect"}], "formation_energy_with_fermi_level_at_valence_band_top_eV": {"0": 2.65, "-1": 3.14}, "formation_energy_with_fermi_level_in_mid_gap_eV": 1.36, "growth_for_these_energies": {"favours_the_defect": "most", "chemical_potentials_from_elements_at_0_K_eV": {"Li": -1.26, "Ca": -1.55}, "in_equilibrium_with": ["N₂ gas at 1000 K and 1 bar", "solid BN from the Materials Project", "solid LiCa₄B₃N₆ from the Materials Project"]}, "unpaired_electrons": {"0": 1, "-1": 0}, "capture_of_a_carrier": {"charge_before": 0, "captures": "electron", "zero_phonon_line_eV": 3.08, "relaxation_energy_eV": 0.62, "mean_phonon_energy_meV": 64, "huang_rhys_factor": 9.6, "classical_barrier_to_nonradiative_capture_eV": 2.44, "emission_peak_if_radiative_eV": 2.46, "emission_width_at_300_K_eV": 0.51}}, "ground_state": {"method": "r²SCAN", "program": "our DFT code", "energy_above_hull_meV_per_atom": 0, "magnetic_order": "none"}, "notes_on_the_results": {"notes": ["Charges from +1 to −1 were calculated, in a supercell of 108 atoms whose images lie 12.6 Å apart. There, at one mean-value k-point, away from Γ, VASP relaxed nine defect structures with PBEsol, and then, with r²SCAN, the best at each charge that the defect held. A relaxation stops, often at its first step in the second functional, once it is predicted to gain under 4 meV more in the first or 8 meV in the second, and that gain is counted. One that runs out of steps may have up to 50 meV left. The size correction (after Kumagai and Oba) uses a static permittivity of 13.5 to 14.4 by axis. Of three sites it is on the one that is lowest at a charge of −1, by 0.41 and 0.46 eV in PBEsol. Its other charges were started only there, and on another site its levels may differ. Of the five sites that Ca has, only three were calculated.", "Aligned by the mean electrostatic potential, HSE06's valence-band top lies 0.49 eV below r²SCAN's, and its conduction-band bottom 0.17 eV above r²SCAN's, whose gap is 2.90 eV with the supercell's settings. Unless it is said below, a deep level stays put while those edges move, so its depth changes by that edge's shift.", "At the level (0/−1) the hole is localised on and around one N (one with 1 B, 3 Ca and 1 Li neighbours). Its energy is taken from the orbital that it empties, in the distorted cell with that orbital filled, since r²SCAN would spread it out, and moves with the valence-band top from r²SCAN to HSE06. It isn't known whether the defect can turn positive, since no starting structure put a second hole into the first one's distortion.", "At a charge of −1, it has 6 N at 2.29 to 2.34 Å, where Ca had 6 N at 2.32 to 2.39 Å. At a charge of 0 the defect has the localised hole. 45% of its orbital is on one N, with 30% on another N nearby. The first N's bond to B, of 1.33 Å, hardly changes, its bond to Li, of 2.31 Å, hardly changes, and its 3 bonds to Ca, of 2.39 to 2.45 Å, lengthen by 0.10 Å.", "At a charge of 0 the defect can capture an electron from the conduction-band bottom, which frees 3.08 eV. The atoms then move, by 1.9 amu^½ Å in mass-weighted distance, and give 0.62 eV to phonons, so the emission peaks at 2.46 eV. Of that relaxation, 0.27 eV is the correction for the cell's size, mostly for the ions' polarisation beyond it. The motion and its forces are only those within the cell. By the forces that set off that motion, the phonons' mean energy is 64 meV, and so the Huang–Rhys factor is 9.6. That makes the band 0.47 eV wide at half its height in the cold, and 0.51 eV at 300 K. The two states' parabolas cross 2.4 eV up, which is the classical barrier to capture without light. Any error in HSE06's gap passes into these energies. Stiff modes rule the phonons' mean energy, so the Huang–Rhys factor is a lower bound. In our tests in GaN, this method's emission peaks were 0.15 to 0.9 eV too low.", "N₂ is taken as no richer than at 1000 K and 1 bar, and all else is at 0 K. With the Fermi level less than 0.43 eV below the conduction-band bottom its energy is below zero, so it would form until it had pushed the Fermi level back.", "Only the nearest neighbours are listed, so longer bonds may be left out. HSE06 often makes so wide a gap too narrow, by a few tenths of an eV or, in the widest, by over 2 eV, so levels may lie further from one edge or both than is given, and one just inside the true gap may be missed. The edges' error also passes into the formation energies of charged states, and of those with a shallow or localised carrier.", "Another form of this crystal is 3 meV per atom lower, so this one may be unstable to a distortion that this supercell can't hold."]}, "run_times": {"this_property": ["Our DFT code, r²SCAN single point (54 atoms, 3×3×3 k-mesh): 15 s on 16 vCPUs (AMD EPYC).", "Our DFT code, HSE06 single point (54 atoms, 3×3×3 k-mesh): 4.8 min on 32 vCPUs (AMD EPYC).", "Our DFT code, r²SCAN single point with band energies (54 atoms, 36 k-points, bands at 4 k-points): 28 s on 16 vCPUs (AMD EPYC).", "Our DFT code, r²SCAN DFPT Γ-point phonons, permittivity and Born charges with their ground state (54 atoms, 24 k-points, further k-points of its own for the field's response): 4.8 min on 16 vCPUs (AMD EPYC).", "pydefect, finite-size charge corrections, 15 runs: 2 to 4 s each on 4 vCPUs (AMD EPYC), summing to 41 s.", "Its runs, timed or not, include those on the perfect crystal, and any on an element, but not those behind its hull of competing phases."]}}